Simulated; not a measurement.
{"formula": "Au6ZnAl2", "space_group": "Fmmm", "property": "Mössbauer parameters", "of": {"nucleus": "197Au"}, "method": {"name": "r²SCAN", "program": "dft", "known_error": "Those of linear gold(I) were 11 to 38% too small, and those of square-planar gold(III) up to 1.9 mm/s off, most of all where the measured one is near zero."}, "notes": ["Spin–orbit coupling is left out, which can move the gradients at and beside Au. In our tests it moved some heavy elements' by next to nothing, and Bi's in Bi₂Se₃ by over half."], "caution": "Some of these results are doubtful; see the notes after them.", "structure": {"cell": {"a": 4.239, "b": 10.958, "c": 12.729}, "sites": [["Au", "8h", 0, 0.3452, 0], ["Au", "16m", 0, 0.1498, 0.1687], ["Zn", "4a", 0, 0, 0], ["Al", "8i", 0, 0, 0.3368]], "relaxed_in": "r²SCAN", "starting_structure": "a calculated one from the Alexandria database"}, "values": {"sites": {"Au1": {"isomer_shift_mm_per_s": null, "quadrupole_splitting_mm_per_s": 0.56, "Vzz_1e21_V_per_m2": 5.0, "asymmetry": 0.61, "Vzz_axis": "along b"}, "Au2": {"isomer_shift_mm_per_s": null, "quadrupole_splitting_mm_per_s": 0.71, "Vzz_1e21_V_per_m2": 6.61, "asymmetry": 0.19, "Vzz_axis": "along b"}}}, "ground_state": {"method": "r²SCAN", "program": "dft", "energy_above_hull_meV_per_atom": 27, "magnetic_order": "none"}, "notes_on_the_results": {"notes": ["The parameters are for atoms at rest. Velocities are for the γ ray of 77.3 keV. The splitting has the sign of eQVzz, for the ground level's tabulated quadrupole moment Q of +547 mb (Stone, IAEA, INDC(NDS)-0833, 2021). A site's number counts its element's sites in the structure's order.", "At Au1 the isomer shift comes out as +1.30 mm/s.", "At Au1, a coarser mesh of k-points changes the quadrupole splitting by 0.05 mm/s.", "At Au2 the isomer shift comes out as +1.52 to +1.54 mm/s.", "At Au2, a coarser mesh of k-points changes the quadrupole splitting by 0.05 mm/s.", "By Löwdin's projections in the DFT code, Au1's d orbitals hold 9.72 electrons, and dxy + dx²−y² − (dxz + dyz)/2 − dz² is 0.00, with z along the axis of Vzz; Au2's d orbitals hold 9.69 electrons, and dxy + dx²−y² − (dxz + dyz)/2 − dz² is 0.00, with z along the axis of Vzz. These counts move charge from anions to cations, so they compare only between sites with like neighbours, and to about 0.03 electron. A positive imbalance makes Vzz more positive, but uneven p orbitals, which aren't counted, often outweigh it.", "The isomer shift is against a source in Pt, from the density at the nucleus by a straight line that is fitted to the measured shifts of 12 sites. It misses those by nearly a fifth of their range, so the shift isn't given as a value.", "The remaining notes are on the crystal's structure and ground state.", "The crystal's relaxation began in space group P-1 with 9 atoms in the primitive cell, and ended within 0.03 Å of the higher symmetry of space group Fmmm.", "Started from a learned potential's guess instead, DFT relaxes the crystal into another form, with space group P-1 and 16.48 Å³ per atom, which is 14 meV per atom lower, and which the energy above the hull doesn't count."]}, "run_times": {"this_property": ["r²SCAN single point with electric field gradients (9 atoms, 2,926 k-points): 41 s on 16 vCPUs (AMD EPYC).", "r²SCAN single point with electric field gradients on a coarser k-mesh as a check (9 atoms, 1,485 k-points): 72 s on 16 vCPUs (Intel Xeon).", "r²SCAN single point (9 atoms, 660 k-points): 25 s on 16 vCPUs (AMD EPYC).", "Together these used 37 vCPU-minutes."]}}